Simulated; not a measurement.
{"formula": "ZnMn2O4", "space_group": "I4_1/amd", "property": "relaxed structure and ground state", "method": {"name": "BLYP", "program": "dft", "in_general": "The crystal is relaxed with density functional theory in a plane-wave PAW code, using BLYP, a GGA functional, with spin. DFT starts from a learned potential's guess (PET-MAD or PET-OMat) where that lies near the starting structure, and from the starting structure too where the guess goes far. A few collinear magnetic orders are tried wherever a moment survives, and the relaxation keeps the starting symmetry unless such an order lowers it. All this is at 0 K, for perfectly ordered crystals, without zero-point energy, spin–orbit coupling, a Hubbard U or long-range dispersion forces."}, "structure": {"origin_choice": 2, "cell": {"a": 5.786, "c": 9.606}, "sites": [["Zn", "4a", 0, 0.75, 0.125], ["Mn", "8d", 0, 0, 0.5], ["O", "16h", 0, 0.0269, 0.2525]], "relaxed_in": "BLYP", "starting_structure": "a measured one from the Crystallography Open Database", "before_relaxation": {"space_group": "I4_1/amd", "origin_choice": 2, "cell": {"a": 5.722, "c": 9.236}, "sites": [["Zn", "4a", 0, 0.75, 0.125], ["Mn", "8d", 0, 0, 0.5], ["O", "16h", 0, 0.023, 0.261]]}}, "values": {"volume_Å3_per_atom": 11.49, "density_g_per_cm3": 4.94, "formation_energy_eV_per_atom": -1.743, "band_gap_eV": 1.03, "least_direct_gap_eV": 1.12, "magnetic_order": "antiferromagnetic", "net_spin_moment_μB_per_formula_unit": 0.0, "largest_atomic_spin_moment_μB": 3.11}, "measured": ["Measured at an unlisted temperature: a = 5.722 Å and c = 9.236 Å (Annales de Chimie, page 301, 1972; COD 9012842). The relaxed volume is 6.3% larger. In the measured cell, the relaxed fractional coordinates put every atom within 0.09 Å of its measured place."], "notes_on_the_results": {"notes": ["Relaxed ZnMn₂O₄: space group I4_1/amd, 14 atoms in the primitive cell, 11.49 Å³ per atom, 4.94 g/cm³", "Neighbours: Zn has 4 O at 2.02 Å [ZnO₄ tetrahedron, angles 105 to 112°]. Mn has 6 O (4 at 1.94 and 2 at 2.38 Å) [MnO₆ octahedron, uneven bonds, angles 83 to 97°]. O has 3 Mn (2 at 1.94 and 1 at 2.38 Å) and 1 Zn at 2.02 Å. The shortest Mn–Mn distance is 2.89 Å, Zn–Mn 3.45 Å and Zn–Zn 3.76 Å.", "Formation energy: −1.743 eV per atom, from hcp Zn (space group P6_3/mmc), α-Mn (space group I-43m, taken as ferrimagnetic, unlike the real metal) and O₂ molecules.", "Magnetism: antiferromagnetic, with no net moment. Spins are opposed in all of the Mn–Mn pairs at 2.89 Å and in half at 3.15 Å. The spins form alternating (110) layers, 2.0 Å apart. The moments within atomic spheres, whose radii are about 0.4 of each atom's shortest bond and so grow with it, are Mn ±3.11, O ±0.05 μB.", "This is the lowest state found from eight collinear starts. On the structure relaxed from parallel spins, rougher runs with fewer k-points give the states these energies in meV per Mn, by the share of Mn–Mn pairs that are opposed: this order (all at 2.90 Å, half at 3.17 Å and all at 5.64 Å), −104; all at 2.90 Å, half at 3.17 Å and none at 5.64 Å, −102; half at 2.90 Å, 3/4 at 3.17 Å and half at 5.64 Å, −79; half at 2.90 Å, half at 3.17 Å and half at 5.64 Å, −64; parallel, 0. With each relaxed and with the full k-points, this state lies 107 meV per Mn below parallel spins. The list leaves out further states, from −58 up.", "This order strains the crystal by up to 0.4%, which is averaged out in the structure above.", "Band gap (BLYP): 1.03 eV, indirect, from the zone-boundary point k = (0.5, 0.5, 0) to a point near k = (0.49, 0.49, 0.51). The least direct gap is 1.12 eV, at a point near k = (0.49, 0.49, 0.21). Here k is in the reciprocal axes of the conventional cell."]}, "run_times": {"this_calculation": ["BLYP single point, 14 runs (spin-polarised): from 6 s (14 atoms, 75 k-points, light settings) to 44 s (28 atoms, 128 k-points) on 4 vCPUs, summing to 3.9 min.", "BLYP single point (14 atoms, 256 k-points, spin-polarised): 11 s on 16 vCPUs (AMD EPYC).", "BLYP relaxation, 3 runs (spin-polarised): from 8 s (14 atoms, 75 k-points, 5 steps) to 11 s (14 atoms, 245 k-points, 7 steps) on 16 vCPUs, summing to 28 s.", "BLYP single point with band energies, 3 runs (14 atoms, 256 k-points, spin-polarised): from 7 s (bands at 30 k-points) to 22 s (bands at 135 k-points) on 16 vCPUs, summing to 48 s.", "Together these used 39 vCPU-minutes."]}}